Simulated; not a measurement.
{"formula": "IrAs3O9", "space_group": "P-1", "property": "electric field gradients and quadrupole couplings", "method": {"name": "r²SCAN", "program": "dft", "known_error": "These runs use's own PAW data, which differ from the ground state's."}, "notes": ["The gradients are for atoms at rest. Vzz is the tensor's principal value of largest size. A coupling is the size of eQVzz/h, for the isotope's tabulated quadrupole moment Q (Stone, IAEA, INDC(NDS)-0833, 2021). A site's number counts its element's sites in the structure's order.", "Spin–orbit coupling is left out, which can move the gradients at and beside Ir. In our tests it moved some heavy elements' by next to nothing, and Bi's in Bi₂Se₃ by over half.", "The remaining notes are on the crystal's structure and ground state.", "In our tests on compounds of Rh, Ir, Pd, Pt or Au with oxygen or a halogen, the gap in r²SCAN was typically 30 to 50% narrower than HSE06's, which may itself be too wide.", "With spin–orbit coupling a gap in r²SCAN is usually too narrow, so it needn't be nearer the real one than the gap without."], "values": {"sites": {"Ir1": {"Vzz_1e21_V_per_m2": -9.0, "asymmetry": 0.61, "Vzz_axis": "at 16° to its shortest bond (to O)", "isotope": "191Ir", "quadrupole_coupling_size_MHz": 178, "highest_NQR_line_MHz": 94.1}, "Ir2": {"Vzz_1e21_V_per_m2": 8.19, "asymmetry": 0.58, "Vzz_axis": "at 80° to its shortest bond (to O)", "isotope": "191Ir", "quadrupole_coupling_size_MHz": 162, "highest_NQR_line_MHz": 85.2}, "As1": {"Vzz_1e21_V_per_m2": -16.8, "asymmetry": 0.59, "isotope": "75As", "quadrupole_coupling_size_MHz": 126, "highest_NQR_line_MHz": 66.7}, "As2": {"Vzz_1e21_V_per_m2": -13.9, "asymmetry": 0.49, "isotope": "75As", "quadrupole_coupling_size_MHz": 104, "highest_NQR_line_MHz": 54.1}, "As3": {"Vzz_1e21_V_per_m2": -13.6, "asymmetry": 0.55, "isotope": "75As", "quadrupole_coupling_size_MHz": 102, "highest_NQR_line_MHz": 53.7}, "O1": {"Vzz_1e21_V_per_m2": 14.8, "asymmetry": 0.72, "isotope": "17O", "quadrupole_coupling_size_MHz": 9.14, "highest_NQR_line_MHz": 2.53}, "O2": {"Vzz_1e21_V_per_m2": 14.9, "asymmetry": 0.62, "isotope": "17O", "quadrupole_coupling_size_MHz": 9.23, "highest_NQR_line_MHz": 2.6}, "O3": {"Vzz_1e21_V_per_m2": 14.3, "asymmetry": 0.63, "isotope": "17O", "quadrupole_coupling_size_MHz": 8.82, "highest_NQR_line_MHz": 2.48}, "O4": {"Vzz_1e21_V_per_m2": 15.1, "asymmetry": 0.57, "isotope": "17O", "quadrupole_coupling_size_MHz": 9.34, "highest_NQR_line_MHz": 2.65}, "O5": {"Vzz_1e21_V_per_m2": 14.8, "asymmetry": 0.63, "isotope": "17O", "quadrupole_coupling_size_MHz": 9.13, "highest_NQR_line_MHz": 2.57}, "O6": {"Vzz_1e21_V_per_m2": 15.0, "asymmetry": 0.63, "isotope": "17O", "quadrupole_coupling_size_MHz": 9.26, "highest_NQR_line_MHz": 2.6}, "O7": {"Vzz_1e21_V_per_m2": 14.3, "asymmetry": 0.73, "isotope": "17O", "quadrupole_coupling_size_MHz": 8.85, "highest_NQR_line_MHz": 2.45}, "O8": {"Vzz_1e21_V_per_m2": 15.2, "asymmetry": 0.66, "isotope": "17O", "quadrupole_coupling_size_MHz": 9.39, "highest_NQR_line_MHz": 2.63}, "O9": {"Vzz_1e21_V_per_m2": 15.0, "asymmetry": 0.68, "isotope": "17O", "quadrupole_coupling_size_MHz": 9.28, "highest_NQR_line_MHz": 2.59}}}, "structure": {"cell": {"a": 5.227, "b": 7.507, "c": 10.478, "alpha": 96.95, "beta": 93.08, "gamma": 92.76}, "sites": [["Ir", "1a", 0, 0, 0], ["Ir", "1g", 0, 0.5, 0.5], ["As", "2i", 0.2212, 0.3113, 0.2286], ["As", "2i", 0.4679, 0.036, 0.8201], ["As", "2i", 0.4982, 0.3387, 0.6356], ["O", "2i", 0.0715, 0.2596, 0.0845], ["O", "2i", 0.079, 0.2932, 0.3651], ["O", "2i", 0.1594, 0.069, 0.8384], ["O", "2i", 0.1834, 0.3643, 0.6313], ["O", "2i", 0.3262, 0.8846, 0.057], ["O", "2i", 0.3374, 0.6485, 0.4953], ["O", "2i", 0.3541, 0.5286, 0.2276], ["O", "2i", 0.4522, 0.8733, 0.3198], ["O", "2i", 0.4988, 0.1891, 0.2342]], "relaxed_in": "r²SCAN", "starting_structure": "a guess, made by putting other elements into another crystal's structure, and relaxing or resizing it with learned potentials"}, "ground_state": {"method": "r²SCAN", "program": "dft", "energy_above_hull_meV_per_atom": 77, "magnetic_order": "none"}, "notes_on_the_results": {"notes": ["By Löwdin's projections in the DFT code, Ir1's d orbitals hold 7.25 electrons, and dxy + dx²−y² − (dxz + dyz)/2 − dz² is −0.04, with z along the axis of Vzz; Ir2's d orbitals hold 7.23 electrons, and dxy + dx²−y² − (dxz + dyz)/2 − dz² is −0.05, with z along the axis of Vzz. These counts move charge from anions to cations, so they compare only between sites with like neighbours, and to about 0.03 electron. A positive imbalance makes Vzz more positive, but uneven p orbitals, which aren't counted, often outweigh it.", "The gradient at Ir1 and Ir2 is less sure than the known error says."]}, "run_times": {"this_property": ["r²SCAN single point with electric field gradients (26 atoms, 105 k-points): 54 s on 4 vCPUs (Intel Xeon).", "r²SCAN single point (26 atoms, 105 k-points): 23 s on 16 vCPUs (AMD EPYC).", "Together these used 9.7 vCPU-minutes."]}}